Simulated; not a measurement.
{"formula": "Fe3RhSb8", "space_group": "P2/m", "property": "orbital make-up of the electronic states", "method": {"name": "r²SCAN, with Löwdin's projections of the states", "program": "our DFT code", "known_error": "In our tests on 61 crystals, our DFT code and VASP agreed within 0.05 eV on a centre and 1 point on a share nine times in ten, but another choice of orbitals often changes a share by 10 to 60% of itself, and typically moves a centre by 0.1 eV, or by 0.3 for an early metal's d and 0.7 for a metal's p."}, "notes": ["Our DFT code projects the states on free atoms' orbitals, made orthogonal by Löwdin's method, and our own script averages over energy, so counts and shares are approximate.", "A shell's centre is the mean energy of the middle 80% of its filled states, over all its element's atoms, and its marks are the means around their 10% and 90% points. Its count includes its share of the bonds, so a formally empty shell has one too.", "Energies are from the Fermi level, and states are counted down to −12 eV, or −17 for Sb 5s and Sb 5p. A shell may have gaps between its marks, so its centre is a mean and needn't be a level. Weight in a distant band can pull a mark far out, and the centre too.", "Densities of states are of both spins, and are converged to about 5%, except beside narrow peaks and in dips. Those at the Fermi level are averaged over about 0.1 eV, so beside a steep edge they take in its tail.", "The rest of the states lies in shells that aren't named, such as most elements' outer s, or in no orbital, as between the atoms. Most metals' empty p shells aren't projected on, so their neighbours' counts and shares take in part of that weight.", "These states are calculated without spin–orbit coupling, which would split Sb 5p.", "The remaining notes are on the crystal's structure and ground state.", "r²SCAN puts the magnetic metals Cr, Fe and Co too low in energy beside many of their compounds, so one that has been made can seem unstable, most of all where that element is among its competing phases.", "r²SCAN can give a metal moments that are too large, or that the real one lacks, and can choose the wrong order."], "caution": "The crystal's structure or ground state is in some doubt; see the notes after the results.", "values": {"filled_shells": {"Fe 3d": {"electrons_per_atom": 6.9, "centre_eV": -2.08, "lower_mark_eV": -3.8, "upper_mark_eV": -0.5}, "Rh 4d": {"electrons_per_atom": 8.5, "centre_eV": -2.84, "lower_mark_eV": -4.9, "upper_mark_eV": -1.2}, "Sb 5s": {"electrons_per_atom": 1.7, "centre_eV": -9.4, "lower_mark_eV": -11.5, "upper_mark_eV": -5.1}, "Sb 5p": {"electrons_per_atom": 3.3, "centre_eV": -3.18, "lower_mark_eV": -6.9, "upper_mark_eV": -0.9}}, "states_at_the_fermi_level_per_eV_per_atom": 0.28, "mean_states_per_eV_per_atom_in_ranges_from_the_fermi_level": {"−1.5 to 0 eV": 0.78, "−0.3 to 0 eV": 0.44, "0 to 0.3 eV": 0.28, "0 to 1.5 eV": 0.46}, "shares_at_the_fermi_level_percent": {"Fe 3d": 49, "Sb 5p": 35, "Rh 4d": 8, "Sb 5s": 3, "the rest": 5}, "states_at_the_fermi_level_per_eV_per_atom_of_its_element": {"Fe 3d": 0.54, "Rh 4d": 0.26, "Sb 5s": 0.014, "Sb 5p": 0.14}}, "structure": {"cell": {"a": 5.69, "b": 3.439, "c": 13.112, "beta": 89.93}, "sites": [["Fe", "1a", 0, 0, 0], ["Fe", "2n", 0.5008, 0.5, 0.7514], ["Rh", "1c", 0, 0, 0.5], ["Sb", "2m", 0.1991, 0, 0.6825], ["Sb", "2m", 0.1978, 0, 0.1781], ["Sb", "2n", 0.3032, 0.5, 0.9297], ["Sb", "2n", 0.3107, 0.5, 0.4276]], "relaxed_in": "r²SCAN", "starting_structure": "a calculated one, made by putting other elements into a structure from the Materials Project or the Crystallography Open Database and relaxing it with the learned potential PET-OMat"}, "ground_state": {"method": "r²SCAN", "program": "our DFT code", "energy_above_hull_meV_per_atom": 85, "magnetic_order": "ferrimagnetic", "kind_of_order_is_decided_in_this_method": false}, "notes_on_the_results": {"notes": ["Within 1.5 eV of the Fermi level the density of states, per eV and atom and averaged over about 0.1 eV, is highest (1.20) at the lower end of that range. Within 1.5 eV of the Fermi level it is lowest (0.27) at +0.05 eV.", "The remaining notes are on the crystal's structure and ground state.", "The magnetic order is undecided, since the lowest states are too close to rank with confidence.", "In its magnetic order, a distortion shifts atoms by up to 0.05 Å, which is averaged out in the structure that is given."]}, "run_times": {"this_property": ["Our DFT code, r²SCAN single point with density of states (24 atoms, 180 k-points, 684-point k-mesh for the density of states, spin-polarised): 7.5 min on 16 vCPUs (AMD EPYC)."]}}